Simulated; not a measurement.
{"formula": "PaSiO4", "space_group": "I4_1/amd", "property": "relaxed structure and formation energy", "method": {"name": "r²SCAN", "program": "dft", "known_error": "On compounds of Pa to Cm in our tests, with or without rVV10, it missed over 50 measured formation enthalpies by 0.07 to 0.08 eV per atom and 147 volumes by 2.2% on average. Its competing phases and elements may have used any of our builds. Put on one zero, their energies agreed within 0.13 meV per atom in nine of ten, but about one magnetic run in fifty ended in another state."}, "notes": ["A learned potential took the relaxation's first steps, and DFT finished it. No distortion of lower symmetry was looked for, except any that an order of spins or orbitals brings, so the crystal may be unstable against one.", "The values with spin–orbit coupling rest on a further run, with no atom moved and the spins started along c. All the others leave it out. With Pa to Cm we haven't tested the coupling's effect on the formation energy against measurement, and it can differ much between functionals and between programs.", "The hull is built from a list of measured and predicted phases of these elements, in the same method. Most of those were relaxed by a learned potential and then loosely by DFT, which in a few left the potential's cell as it was.", "In our tests the cohesive energies of Th to Cm missed by up to 1 eV per atom.", "The formation energy is relative to tetragonal Pa, diamond Si and O₂ molecules.", "Our list of phases has no other structure of this formula, so none was compared.", "Few compounds of Pa have been made, so a missing competing phase is likelier than usual.", "A partly filled 5f shell has several states in r²SCAN, and a calculation can end in one that is up to 0.1 eV per atom above the lowest, with another gap and another ranking of the magnetic orders.", "The moments on protactinium are the spins alone, without the orbital moment, which opposes the spin and is usually as large or larger. The real moments on protactinium, and their order, may be quite different, or they may vanish.", "Protactinium has no stable isotope, so this crystal is radioactive.", "Its gap is called direct or indirect in the zone of the magnetic cell, which is twice as large as the crystal's primitive cell and folds its bands. r²SCAN puts the filled 5f levels of protactinium too high and the empty ones too low, so the real gap may be much wider than r²SCAN's, as it was by 1.5 to 2 eV in our tests of three dioxides.", "r²SCAN can choose the wrong magnetic order, or give one to a crystal that really has none."], "structure": {"origin_choice": 2, "cell": {"a": 7.05, "c": 6.314}, "sites": [["Pa", "4a", 0, 0.75, 0.125], ["Si", "4b", 0, 0.25, 0.375], ["O", "16h", 0, 0.0719, 0.2089]], "relaxed_in": "r²SCAN", "before_relaxation": {"source": "a guess, made by putting other elements into another crystal's structure, and relaxing or resizing it with learned potentials", "space_group": "I4_1/amd", "origin_choice": 2, "cell": {"a": 7.053, "c": 6.284}, "sites": [["Pa", "4a", 0, 0.75, 0.125], ["Si", "4b", 0, 0.25, 0.375], ["O", "16h", 0, 0.0711, 0.2097]]}}, "values": {"formation_energy_eV_per_atom": -3.414, "energy_above_hull_meV_per_atom": 13, "cohesive_energy_eV_per_atom": 7.15, "band_gap_eV": 0.52, "gap_is_direct": false, "least_direct_gap_eV": 0.56, "density_g_per_cm3": 6.84, "volume_Å3_per_atom": 13.08, "magnetic_order": "antiferromagnetic", "kind_of_order_is_decided_in_this_method": true, "net_moment_μB_per_formula_unit": 0.0, "formation_energy_with_spin_orbit_eV_per_atom": -3.412, "band_gap_with_spin_orbit_eV": 0.42, "dimensions_of_bonding": 3, "is_polar": false, "nearest_neighbours_Å": {"Si–O": 1.64, "Pa–O": 2.33}, "neighbours": {"Pa": "8 O (4 at 2.33 and 4 at 2.45 Å) [distorted PaO₈ triangular dodecahedron]", "Si": "4 O at 1.64 Å [SiO₄ tetrahedron, angles 100 to 114°]", "O": "1 Si at 1.64 Å and 2 Pa at 2.33 and 2.45 Å"}, "shortest_distances_of_other_pairs_Å": {"Pa–Si": 3.16, "Pa–Pa": 3.86, "Si–Si": 3.86}, "lowest_mixture_of_other_formulas": [{"formula": "PaO2", "space_group": "Fm-3m", "share_of_atoms": 0.5, "formation_energy_eV_per_atom": -3.833, "structure_is_from": "the Materials Project"}, {"formula": "SiO2", "space_group": "P3_221", "share_of_atoms": 0.5, "formation_energy_eV_per_atom": -3.021, "structure_is_from": "the Materials Project"}], "energy_above_that_mixture_meV_per_atom": 13}, "notes_on_the_results": {"notes": ["Through its 8 O, Pa shares edges with 4 Pa and 2 Si, and corners with 4 Si. Through its 4 O, Si shares edges with 2 Pa, and corners with 4 Pa.", "The relaxed crystal is itself among the listed phases, one built by analogy with a form of ThSiO₄.", "Spin–orbit coupling changes the gap by at most a third, and on average narrows the direct gaps by under a third of the least one, so the bands are taken not to be inverted by it."]}, "run_times": {"relaxation_and_ground_state": ["The learned potential PET-MAD, first guess at the structure, which DFT may not use (12 atoms): 11 s on 4 vCPUs (Intel Xeon).", "r²SCAN single point, 6 runs (12 atoms): from 9 s (192 k-points, light settings) to 37 s (192 k-points, spin-polarised, light settings) on 4 vCPUs (Intel Xeon), summing to 1.8 min.", "r²SCAN single point, 7 runs (spin-polarised): from 7 s (12 atoms, 576 k-points) to 29 s (48 atoms, 64 k-points, light settings) on 16 vCPUs, summing to 2.0 min.", "r²SCAN relaxation, 2 runs (spin-polarised): 15 s (12 atoms, 256 k-points, 7 steps) and 33 s (24 atoms, 75 k-points, 5 steps) on 16 vCPUs (Intel Xeon).", "r²SCAN single point with band energies, 3 runs (24 atoms, spin-polarised): from 26 s (48 k-points, bands at 14 k-points) to 71 s (144 k-points, bands at 149 k-points) on 16 vCPUs (Intel Xeon), summing to 2.4 min.", "r²SCAN+SOC single point with band energies, 2 runs (24 atoms, 48 k-points): 44 s (with a search for the band edges over many further k-points) and 1.8 min (bands at 14 k-points) on 16 vCPUs (Intel Xeon).", "Together these used 2.2 vCPU-hours."]}}